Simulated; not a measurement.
{"formula": "Mg2TeSe", "space_group": "I-42d", "property": "Seebeck coefficient against doping and temperature", "of": {"carriers": "electrons"}, "method": {"name": "Boltzmann equation at a constant relaxation time, on HSE06's bands with spin–orbit coupling, as our own script fitted them to its levels and r²SCAN's", "program": "The DFT code and BoltzTraP2 26.3.1"}, "notes": ["BoltzTraP2 interpolated the bands from 91 k-points that symmetry leaves distinct, and misses further points near the edges by about 1 meV.", "Each mass is that of one parabolic band with as many electrons and the same conductivity or Seebeck coefficient.", "The values without an axis are for grains of all orientations side by side.", "While one sign of carrier conducts, the coefficient depends on how the relaxation time changes with energy, and not on its length. The second set of values has scattering in proportion to the density of states, which in doped crystals missed measurements by more, nearly always falling short, and sometimes had the wrong sign.", "Doping only moves the Fermi level in the static crystal's bands, which is crude at 10²¹ per cm³. Phonon drag and polarons are left out, and whether the crystal can be so doped or so heated isn't calculated.", "The remaining notes are on the crystal's structure and ground state.", "The gap in r²SCAN+rVV10 is typically 20 to 30% too narrow, by our tests.", "With spin–orbit coupling a gap in r²SCAN+rVV10 is usually too narrow, so it needn't be nearer the real one than the gap without."], "caution": "Some of these results are doubtful; see the notes after them.", "values": {"net_doping_per_cm3": [1e+18, 1e+19, 1e+20, 1e+21], "seebeck_coefficient_microvolt_per_K": {"300 K": [-284, -114, -37, null], "600 K": [-376, -190, -84, null], "900 K": [-444, -255, -131, null]}, "seebeck_coefficient_with_scattering_by_density_of_states_microvolt_per_K": {"300 K": [-236, -78, 6, null], "600 K": [-322, -140, -4, null], "900 K": [-373, -183, -25, null]}, "seebeck_coefficient_by_axis_microvolt_per_K": {"a": {"300 K": [-284, -113, -37, null], "600 K": [-376, -190, -84, null], "900 K": [-444, -255, -132, null]}, "c": {"300 K": [-284, -114, -37, null], "600 K": [-376, -190, -84, null], "900 K": [-444, -255, -130, null]}}, "conductivity_over_relaxation_time_1e18_per_ohm_m_s": {"300 K": [0.14, 1.4, 12, null], "600 K": [0.13, 1.3, 11, null], "900 K": [0.13, 1.2, 10, null]}, "conductivity_over_relaxation_time_by_axis_1e18_per_ohm_m_s": {"a": {"300 K": [0.14, 1.4, 12, null], "600 K": [0.13, 1.3, 11, null], "900 K": [0.13, 1.2, 10, null]}, "c": {"300 K": [0.14, 1.4, 12, null], "600 K": [0.13, 1.3, 11, null], "900 K": [0.13, 1.2, 10, null]}}, "fermi_level_above_the_conduction_band_bottom_eV": {"300 K": [-0.02, 0.08, 0.35, null], "600 K": [-0.09, 0.05, 0.33, null], "900 K": [-0.19, 0.0, 0.29, null]}, "conductivity_mass_in_electron_masses": {"300 K": [0.2, 0.21, 0.24, null], "600 K": [0.21, 0.22, 0.25, null], "900 K": [0.22, 0.23, 0.27, null]}, "seebeck_mass_in_electron_masses": {"300 K": [0.19, 0.19, 0.27, null], "600 K": [0.2, 0.2, 0.32, null], "900 K": [0.23, 0.24, 0.36, null]}, "highest_power_factor_over_relaxation_time_1e10_W_per_m_K2_s": {"300 K": 4.9, "600 K": 16, "900 K": 31}, "doping_at_that_power_factor_per_cm3": {"300 K": 3e+20, "600 K": 3e+20, "900 K": 4e+20}, "seebeck_coefficient_at_that_power_factor_microvolt_per_K": {"300 K": -43, "600 K": -76, "900 K": -101}, "with_a_coefficient_of_at_least_100_microvolt_per_K": {"highest_power_factor_over_relaxation_time_1e10_W_per_m_K2_s": {"300 K": 1.8, "600 K": 5.7}, "doping_at_that_power_factor_per_cm3": {"300 K": 7e+18, "600 K": 5e+19}, "seebeck_coefficient_at_that_power_factor_microvolt_per_K": {"300 K": -138, "600 K": -100}}, "gap_of_these_bands_eV": 3.09}, "structure": {"cell": {"a": 6.189, "c": 12.314}, "sites": [["Mg", "8d", 0.2773, 0.25, 0.125], ["Te", "4a", 0, 0, 0], ["Se", "4b", 0, 0, 0.5]], "relaxed_in": "r²SCAN+rVV10", "starting_structure": "a calculated one from the Alexandria database"}, "ground_state": {"method": "r²SCAN+rVV10", "program": "dft", "energy_above_hull_meV_per_atom": 22, "magnetic_order": "none"}, "notes_on_the_results": {"notes": ["The bands are r²SCAN's, corrected by a fit to HSE06's own levels at 41 k-points. Near the edges the fit misses a point that is left out of it by about 3 meV, on average.", "The bands have a gap of 3.09 eV, against a gap of 2.89 eV in r²SCAN with spin–orbit coupling.", "Within 0.3 eV of their bottom, the conduction bands have minima at Γ (one valley).", "A null Seebeck coefficient at one doping is where the Fermi level would lie over 0.5 eV beyond the gap, which wasn't calculated.", "The highest power factor is sought among the dopings of 10¹⁷ to 10²¹ per cm³ that give the coefficient the carriers' own sign, and leave the Fermi level within 0.5 eV of the gap. At 300, 600 and 900 K it is still rising at one of those limits. At 300 and 600 K its coefficient is under 100 μV/K in size, so the carriers' own conduction of heat would leave a poor thermoelectric.", "The remaining notes are on the crystal's structure and ground state.", "An estimate puts this formula's other structure higher. It rests on a stored DFT result in the DFT code's r²SCAN, shifted by a fit to the scale of the DFT code's r²SCAN+rVV10. Only the shift depends on a structure that a learned potential relaxed."], "on_the_method": {"known_error": "In our only tests with gaps over 1 eV in r²SCAN, on three oxides and TiCoSb, whose gaps reach 2.2 eV, it fell short of all 14 measured coefficients, typically by a third."}}, "run_times": {"this_property": ["r²SCAN single point, 2 runs (8 atoms): 7 s (36 k-points) and 9 s (144 k-points) on 4 vCPUs (AMD EPYC).", "r²SCAN single point with band energies, 2 runs (8 atoms, 36 k-points): 10 s (bands at 9 k-points) and 12 s (bands at 49 k-points) on 4 vCPUs (AMD EPYC).", "r²SCAN+SOC single point with band energies, 3 runs (8 atoms, 36 k-points): from 17 s (bands at 22 k-points) to 29 s (bands at 76 k-points) on 16 vCPUs (AMD EPYC), summing to 65 s.", "r²SCAN+SOC single point with band energies, 2 runs (8 atoms, 36 k-points): 19 s (bands at 3 k-points) and 21 s (bands at 5 k-points) on 4 vCPUs (AMD EPYC).", "Gaussian-process model of a hybrid's correction to the bands, 3 runs: 1 s each on 4 vCPUs, summing to 3 s.", "HSE06+SOC single point with band energies, 2 runs (8 atoms, 16 k-points, light settings): 3.4 min (bands at 16 k-points) and 4.8 min (bands at 20 k-points) on 16 vCPUs (AMD EPYC).", "BoltzTraP2, band interpolation and Boltzmann transport (8 atoms, 18 bands, 91 irreducible k-points): 9 s on 4 vCPUs (AMD EPYC).", "BoltzTraP2, band interpolation and search for valleys (8 atoms, 18 bands, 91 irreducible k-points): 5 s on 4 vCPUs (AMD EPYC).", "Together these used 2.6 vCPU-hours."]}}